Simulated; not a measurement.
{"formula": "NaAgNpBr6", "space_group": "P-31c", "property": "magnetic ground state among collinear orders", "method": {"name": "r²SCAN+U (U = 1 eV on Np)", "program": "dft", "known_error": "Our tests don't give its error for the magnetic order of a compound of Np or Pu, and it can choose the wrong order, or give one to a crystal that really has none."}, "notes": ["The moments are spins alone, and a site's is that within a sphere whose radius is about 0.4 of its atom's shortest bond.", "The values with spin–orbit coupling rest on a further run, with no atom moved and the spins started along c. All the others leave it out. A small change in an actinide's spin doesn't show that the coupling matters little.", "The moments on neptunium are the spins alone, without the orbital moment, which opposes the spin and is usually as large or larger. The real moments on neptunium, and their order, may be quite different, or they may vanish."], "caution": "Some of these results are doubtful; see the notes after them.", "structure": {"cell": {"a": 7.162, "c": 12.712}, "sites": [["Na", "2c", "1/3", "2/3", 0.25], ["Ag", "2b", 0, 0, 0], ["Np", "2d", "2/3", "1/3", 0.25], ["Br", "12i", 0.018, 0.347, 0.6242]], "relaxed_in": "r²SCAN+U (U = 1 eV on Np)", "starting_structure": "a calculated one from the Alexandria database"}, "values": {"magnetic_order": "antiferromagnetic", "kind_of_order_is_decided_in_this_method": false, "net_moment_μB_per_formula_unit": 0.0, "site_moments_μB": {"Np": [3.01, -3.01]}, "with_spin_orbit": {"sizes_of_spin_moments_μB": {"Np": 2.85}}, "without_it_on_the_same_k_points": {"sizes_of_spin_moments_μB": {"Np": 3.01}}, "list_of_orders": [{"order": "spins opposed in 2/3 of the Np–Np pairs at 7.16 Å and 2/3 at 7.58 Å", "energy_meV_per_magnetic_atom": -0.3}, {"order": "spins opposed in 2/3 of the Np–Np pairs at 7.16 Å and half at 7.58 Å", "energy_meV_per_magnetic_atom": -0.3}, {"order": "the ground state's order (spins opposed in none of the Np–Np pairs at 7.16 Å and all at 7.58 Å)", "energy_meV_per_magnetic_atom": -0.3}, {"order": "spins opposed in 2/3 of the Np–Np pairs at 7.16 Å and 1/3 at 7.58 Å", "energy_meV_per_magnetic_atom": -0.3}, {"order": "parallel spins", "energy_meV_per_magnetic_atom": 0}]}, "ground_state": {"method": "r²SCAN+U", "program": "dft", "energy_above_hull_meV_per_atom": 2}, "notes_on_the_results": {"notes": ["By their coarse meshes of k-points, the list's energies can be several meV off.", "The magnetic order is undecided, since the lowest states are too close to rank with confidence. One of them has a net moment of 3.0 μB per formula unit, and the values are for another. Spins are parallel out to 7.16 Å, and opposed in all of the Np–Np pairs at 7.58 Å and in all at 10.43 Å. The spins form alternating (001) layers, 6.4 Å apart. With its spins parallel, the net moment is 3.00 μB per formula unit, which counts the spin outside the spheres too. The spins lie 7.2 Å or more apart and hardly couple, so they would be paramagnetic at all but the lowest temperatures.", "This is the lowest state found from six collinear starts. The list's distances and energies, per Np, are from rougher runs with fewer k-points, on the structure relaxed from parallel spins. With the full k-points, and relaxed only where that promised a gain, this state lies 0.3 meV per Np below parallel spins. Relaxing this order promised next to no gain, so its structure is the one to which the parallel start relaxed. The order that is lowest in the list has no final run to set against this one, so the pattern of the opposed spins is in doubt. The gap depends on the order: in r²SCAN+U and on the same k-points, another state, with a net moment of 3.0 μB per formula unit, has a gap that is 0.09 eV narrower. The list leaves out further states, from −0.1 up.", "The electrons with a U may settle in several states, and this is the lowest that a search found in this cell. A run that starts from free atoms' orbitals, with high parallel spins, ends instead in a metal. That lies 70 meV per atom above the lowest state that a search of the orbitals finds, with both on a starting guess that a learned potential had relaxed and DFT hadn't."]}}